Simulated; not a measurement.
{"formula": "CsNaAgAs", "space_group": "P2_1/m", "property": "band gap", "method": {"name": "HSE06, without phonons or spin–orbit coupling, but for the values that name the coupling", "program": "dft", "known_error": "In our tests on 80 compounds of Cu or Ag, HSE06 missed the measured gap by 0.35 eV on average, and was usually too narrow."}, "notes": ["Coordinates of k are in the reciprocal axes of the conventional cell."], "values": {"band_gap_eV": 1.38, "gap_type": "indirect", "valence_top_at": "zone-boundary point k = (0.5, 0, 0)", "conduction_bottom_at": "Γ", "least_direct_gap_eV": 1.69, "least_direct_gap_at": "Γ", "band_gap_with_spin_orbit_eV": 1.35}, "structure": {"cell": {"a": 6.619, "b": 5.608, "c": 6.867, "beta": 98.11}, "sites": [["Cs", "2e", 0.2087, 0.25, 0.5481], ["Na", "2e", 0.4312, 0.25, 0.0957], ["Ag", "2a", 0, 0, 0], ["As", "2e", 0.7214, 0.25, 0.8045]], "relaxed_in": "r²SCAN+rVV10", "starting_structure": "a calculated one from the Open Quantum Materials Database"}, "ground_state": {"method": "r²SCAN+rVV10", "program": "dft", "energy_above_hull_meV_per_atom": 33, "band_gap_eV": 1.09, "magnetic_order": "none"}, "notes_on_the_results": {"notes": ["The gap with spin–orbit coupling is HSE06's, less the 0.03 eV that the coupling takes from the gap in r²SCAN on this structure."]}, "run_times": {"this_property": ["HSE06 single point with band energies (8 atoms, 54 k-points, bands at 6 k-points): 17 s on 16 vCPUs (Intel Xeon).", "r²SCAN single point, 2 runs (8 atoms): 7 s (36 k-points) and 14 s (168 k-points) on 4 vCPUs (Intel Xeon).", "r²SCAN single point with band energies, 5 runs (8 atoms, 36 k-points): from 10 s (bands at 10 k-points) to 36 s (bands at 103 k-points) on 4 vCPUs (Intel Xeon), summing to 92 s.", "r²SCAN+SOC single point with band energies (8 atoms, 36 k-points, with a search for the band edges over many further k-points): 12 s on 16 vCPUs (Intel Xeon).", "Together these used 15 vCPU-minutes.", "Of these, the runs added for a study of the band edges with spin–orbit coupling (methods run: r²SCAN, r²SCAN+SOC) used 11 vCPU-minutes.", "A calculation may also rest on runs that weren't added for it."]}}